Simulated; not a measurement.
{"material": "A stack of MoSe₂, MoSe₂ and WSe₂, from the bottom, stacked as AbA BaB CbC", "series": ["A stack of MoSe₂, MoSe₂ and WSe₂, from the bottom: the stacking changes"], "method": "Plane-wave PAW DFT in VASP, with static nuclei and a dipole correction, for a free-standing stack. It's relaxed in r²SCAN+rVV10 at 380 eV and 12×12 k-points, and again in each of rev-vdW-DF2, optB86b-vdW and LDA, on that method's own lattice. The layers are strained to one lattice, at which their tensions cancel, so there is no moiré. HSE06-D3(BJ) gives single points on the r²SCAN+rVV10 structures, at 350 eV and 9×9 k-points. Levels are generalised Kohn–Sham ones, on the mesh and the lines of symmetry, or for HSE06 on its mesh and at the main method's edges and valleys. Spin–orbit coupling is left out unless it's named, and starts with spin were tried in r²SCAN+rVV10. Each layer's type of structure is assumed, and it may never have been made in that form. The stacking is chosen, and keeps its threefold symmetry. It needn't be the lowest. The FFT grids are set by hand, so that compared runs share them, and VASP warns wherever one is under its accurate size.", "definitions": "A stacking's letters are its planes' sites from the bottom, with capitals for the anions and a space between layers. Two layers are parallel if the sites run the same way from the first plane of each to its second. The binding energy is against the layers alone on the same lattice, per area of one interface, and a spacing is between the facing planes of atoms. The potential's step is the electrostatic potential in the vacuum above less that below, and so is positive where the dipole points up. An electron's vacuum level is that much higher below than above. The polarisation is the dipole per area, which is ε₀ times the step. The moved electrons are those that cross the middle of a gap as the layers are put together.", "known_errors": ["Against measurements, r²SCAN+rVV10's mean absolute error, as a share of their mean, is 16% for the steps of BN's and four dichalcogenides' parallel stacks of 2 to 6 layers (chiefly Wang et al., arXiv:2108.07659, and Cao et al., arXiv:2407.20303; 14 values, mostly too low; 18% in changes between like cases, with 13 of 16 the right way; mark met); 0.3% for hexagonal layers' lattice constants, against their bulk crystals' (11 values, mostly too high; 2.2% in changes between like cases, with 53 of 53 the right way; mark met); 1.6% for the distances between layers' middles, against their bulk crystals' (13 values, mostly too high; 3.4% in changes between like cases, with 67 of 67 the right way; mark met). The marks are our own, and were set beforehand.", "r²SCAN+rVV10's steps are 10% off measured ones in bilayers and 20% in thicker stacks, for BN and dichalcogenides. It puts MoS₂'s above those of WS₂, MoSe₂ and WSe₂, where the one study of all four puts it lowest.", "The LDA has no long-range dispersion. Its binding energies in an early sample of bilayers differ from r²SCAN+rVV10's by 34% (144 cases, mostly below, and 50% at worst).", "Band edges and gaps weren't checked against measurements. These methods' gaps, HSE06's included, are usually under a free layer's quasiparticle gap."], "layers": [{"layer": "MoSe₂", "structure": "trigonal prismatic (H)", "r²SCAN+rVV10": {"own_lattice_constant_A": 3.302, "strain_percent": 0.01, "size_of_its_own_step_V": 0.0}}, {"layer": "WSe₂", "structure": "trigonal prismatic (H)", "r²SCAN+rVV10": {"own_lattice_constant_A": 3.303, "strain_percent": -0.02, "size_of_its_own_step_V": 0.0}}], "each_layer_against_the_one_below": ["antiparallel", "parallel"], "lattice_constant_A": {"r²SCAN+rVV10": 3.303, "rev-vdW-DF2": 3.296, "optB86b-vdW": 3.293, "LDA": 3.247}, "binding_energy_meV_per_A2": {"r²SCAN+rVV10": 21.84, "LDA": 13.27}, "spacings_from_the_bottom_A": {"r²SCAN+rVV10": [3.25, 3.26], "rev-vdW-DF2": [3.164, 3.167], "optB86b-vdW": [3.173, 3.179], "LDA": [3.047, 3.059]}, "potential's_step_mV": {"r²SCAN+rVV10": 84.2, "rev-vdW-DF2": 94.7, "optB86b-vdW": 91.7, "LDA": 112.4, "HSE06-D3(BJ)": 74.2}, "methods_agree_on_its_sign": "yes", "polarisation_pC_per_m": {"r²SCAN+rVV10": 0.746, "rev-vdW-DF2": 0.838, "optB86b-vdW": 0.812, "LDA": 0.995, "HSE06-D3(BJ)": 0.657}, "electrons_moved_up_across_each_gap_1e12_per_cm2": {"r²SCAN+rVV10": [-0.08, -2.45]}, "gap_eV": {"r²SCAN+rVV10": 1.216, "rev-vdW-DF2": 1.036, "rev-vdW-DF2 with spin–orbit coupling": 0.941, "optB86b-vdW": 1.059, "LDA": 0.961, "HSE06": 1.63}, "valence_and_conduction_edges_against_the_vacuum_above_eV": {"r²SCAN+rVV10": [-5.183, -3.967], "rev-vdW-DF2": [-5.173, -4.137], "rev-vdW-DF2 with spin–orbit coupling": [-5.09, -4.149], "optB86b-vdW": [-5.14, -4.081], "LDA": [-5.121, -4.16], "HSE06": [-5.383, -3.753]}, "their_places": {"r²SCAN+rVV10": ["Γ, with 16%, 56% and 28% on the layers from the bottom", "0.56 of the way from Γ to K, with 40%, 52% and 8% on the layers from the bottom"], "rev-vdW-DF2 with spin–orbit coupling": ["K, with 0%, 0% and 100% on the layers from the bottom", "0.56 of the way from Γ to K, with 32%, 51% and 17% on the layers from the bottom"], "HSE06": ["Γ, with 14%, 54% and 31% on the layers from the bottom", "0.56 of the way from Γ to K, with 40%, 52% and 8% on the layers from the bottom"]}, "r²SCAN+rVV10_structure": {"cell_A": [[2.8601, -1.6513, 0.0], [2.8601, 1.6513, 0.0], [0.0, 0.0, 31.0]], "fractional_positions": {"Se": "0.0000 0.0000 0.2341; 0.0000 0.0000 0.3413; 0.3333 0.3333 0.4461; 0.3333 0.3333 0.5533; 0.6667 0.6667 0.6584; 0.6667 0.6667 0.7660", "Mo": "0.3333 0.3333 0.2876; 0.0000 0.0000 0.4997", "W": "0.3333 0.3333 0.7122"}}, "run_times": ["r²SCAN+rVV10 relaxation in VASP, 8 runs (3 atoms): 31 to 112 s each on 8 vCPUs (AMD EPYC).", "r²SCAN+rVV10 relaxation in VASP, 5 runs (3 to 9 atoms): 89 to 384 s each on 16 vCPUs (AMD EPYC, Intel Xeon).", "r²SCAN+rVV10 single point and bands in VASP (9 atoms): 216 s on 16 vCPUs (AMD EPYC).", "rev-vdW-DF2 relaxation in VASP, 11 runs (3 to 9 atoms): 29 to 372 s each on 8 vCPUs (AMD EPYC).", "rev-vdW-DF2 single point and bands in VASP (9 atoms): 146 s on 16 vCPUs (Intel Xeon).", "rev-vdW-DF2 single point and bands with spin–orbit coupling in VASP (9 atoms): 428 s on 32 vCPUs (Intel Xeon).", "optB86b-vdW relaxation in VASP, 11 runs (3 to 9 atoms): 61 to 386 s each on 8 vCPUs (AMD EPYC, Intel Xeon).", "optB86b-vdW single point and bands in VASP (9 atoms): 269 s on 16 vCPUs (AMD EPYC).", "LDA relaxation in VASP, 11 runs (3 to 9 atoms): 29 to 339 s each on 8 vCPUs (AMD EPYC).", "LDA single point and bands in VASP (9 atoms): 274 s on 16 vCPUs (AMD EPYC).", "r²SCAN+rVV10 single points with spin in VASP (9 atoms): 739 s on 16 vCPUs (AMD EPYC).", "r²SCAN+rVV10 single points of the layers, together and alone, in VASP (9 atoms): 367 s on 16 vCPUs (AMD EPYC).", "HSE06-D3(BJ) single point in VASP (9 atoms): 3,110 s on 32 vCPUs (Intel Xeon)."]}